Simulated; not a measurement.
{"formula": "Sr2MgAu3Sb4", "space_group": "P-4m2", "property": "electric field gradients and quadrupole couplings", "method": {"name": "r²SCAN+rVV10", "program": "dft", "known_error": "These runs use's own PAW data, which differ from the ground state's."}, "notes": ["The gradients are for atoms at rest. Vzz is the tensor's principal value of largest size. A coupling is the size of eQVzz/h, for the isotope's tabulated quadrupole moment Q (Stone, IAEA, INDC(NDS)-0833, 2021). A site's number counts its element's sites in the structure's order.", "Spin–orbit coupling is left out, which can move the gradients at and beside Au and Sb. In our tests it moved some heavy elements' by next to nothing, and Bi's in Bi₂Se₃ by over half."], "caution": "Some of these results are doubtful; see the notes after them.", "values": {"sites": {"Sr": {"Vzz_1e21_V_per_m2": 1.77, "asymmetry": 0.13, "isotope": "87Sr", "quadrupole_coupling_size_MHz": 13.1, "highest_NQR_line_MHz": 2.17}, "Mg": {"Vzz_1e21_V_per_m2": -0.7, "asymmetry": 0.0, "isotope": "25Mg", "quadrupole_coupling_size_MHz": 3.38, "highest_NQR_line_MHz": 1.01}, "Au1": {"Vzz_1e21_V_per_m2": -4.23, "asymmetry": 0.0, "Vzz_axis": "along c", "isotope": "197Au", "quadrupole_coupling_size_MHz": 56.0, "highest_NQR_line_MHz": 28.0}, "Au2": {"Vzz_1e21_V_per_m2": -8.89, "asymmetry": 0.0, "Vzz_axis": "along c (towards a neighbouring Sb)", "isotope": "197Au", "quadrupole_coupling_size_MHz": 118, "highest_NQR_line_MHz": 58.8}, "Sb1": {"Vzz_1e21_V_per_m2": -20.1, "asymmetry": 0.0, "isotope": "121Sb", "quadrupole_coupling_size_MHz": 264, "highest_NQR_line_MHz": 79.2}, "Sb2": {"Vzz_1e21_V_per_m2": -20.0, "asymmetry": 0.0, "isotope": "121Sb", "quadrupole_coupling_size_MHz": 262, "highest_NQR_line_MHz": 78.7}, "Sb3": {"Vzz_1e21_V_per_m2": -17.5, "asymmetry": 0.05, "isotope": "121Sb", "quadrupole_coupling_size_MHz": 230, "highest_NQR_line_MHz": 69.0}}}, "structure": {"cell": {"a": 4.708, "c": 11.729}, "sites": [["Sr", "2g", 0, 0.5, 0.2591], ["Mg", "1a", 0, 0, 0], ["Au", "1b", 0.5, 0.5, 0], ["Au", "2g", 0, 0.5, 0.6362], ["Sb", "1c", 0.5, 0.5, 0.5], ["Sb", "1d", 0, 0, 0.5], ["Sb", "2g", 0, 0.5, 0.8625]], "relaxed_in": "r²SCAN+rVV10", "starting_structure": "a calculated one from the Alexandria database"}, "ground_state": {"method": "r²SCAN+rVV10", "program": "dft", "energy_above_hull_meV_per_atom": 115, "magnetic_order": "none"}, "notes_on_the_results": {"notes": ["By Löwdin's projections in the DFT code, Au1's d orbitals hold 9.76 electrons, and dxy + dx²−y² − (dxz + dyz)/2 − dz² is 0.00, with z along the axis of Vzz; Au2's d orbitals hold 9.67 electrons, and dxy + dx²−y² − (dxz + dyz)/2 − dz² is +0.02, with z along the axis of Vzz. These counts move charge from anions to cations, so they compare only between sites with like neighbours, and to about 0.03 electron. A positive imbalance makes Vzz more positive, but uneven p orbitals, which aren't counted, often outweigh it.", "The gradient at Au1 and Au2 is less sure than the known error says. Those of linear gold(I) were 11 to 38% too small, and those of square-planar gold(III) up to 1.9 mm/s off, most of all where the measured one is near zero.", "At Sr, Mg, Sb1, Sb2 and Sb3, a coarser mesh of k-points may change the gradient by up to a quarter, or by 0.04 × 10²¹ V/m² where it is small."]}, "run_times": {"this_property": ["r²SCAN+rVV10 single point with electric field gradients (10 atoms, 1,568 k-points): 4.4 min on 4 vCPUs (Intel Xeon).", "r²SCAN+rVV10 single point with electric field gradients on a coarser k-mesh as a check (10 atoms, 726 k-points): 92 s on 4 vCPUs (Intel Xeon).", "r²SCAN+rVV10 single point (10 atoms, 384 k-points): 55 s on 4 vCPUs (Intel Xeon).", "Together these used 27 vCPU-minutes."]}}